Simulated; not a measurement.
{"property": "adsorption energy beyond DFT", "adsorbate": "pyridine", "adsorbate_name": "pyridine", "adsorbate_formula": "C5H5N", "surface": "bare monoclinic HfO₂(-111)", "series": ["Adsorption of aromatic rings on bare monoclinic HfO₂(-111), changing the ring", "Adsorption of pyridine on bare oxides, changing the oxide", "Adsorption of pyridine on bare HfO₂, changing its form and face", "Adsorption of pyridine on monoclinic HfO₂(-111), changing how the surface is ended"], "definition": "The energy of the slab with one adsorbate, less those of the relaxed clean slab and the free adsorbate, so that a negative one means binding. It has no zero-point, thermal or spin–orbit term.", "slab": "The slab was cut from the bulk crystal, with 3 trilayers, of which the lowest is held. Its back is bare and relaxed. Its cell has 72 O and 36 Hf, and one adsorbate on one side, which is 0.76 per nm².", "structures": "A value beyond DFT is from single points on r²SCAN+rVV10's lattice and structures, and not at its own minimum. The structure with the adsorbate is the lowest found in which it stays whole, from poses that learned potentials proposed. Its N is bonded to 1 Hf of the surface.", "methods": {"RPA": "Exact exchange and the RPA's correlation on PBEsol's orbitals, with PAW, cutoffs of 570 eV for the orbitals and 200 eV for the response, and the DFT code's own corrections for that cutoff and for the mesh. It takes the whole slab, without spin, in a cell 24 Å high, with the Γ point, and the free adsorbate in a box. rSE adds renormalised single excitations.", "the functionals": "Plane-wave PAW DFT, with a dipole correction and Gaussian smearing of 0.01 eV, extrapolated to none. r²SCAN+rVV10 relaxed the slabs at a cutoff of 570 eV with the Γ point. rev-vdW-DF2, RPBE-D3, HSE06-D3 and ωB97M-V are self-consistent single points on those structures, at 510 eV (570 for ωB97M-V). D3 is the dftd3 library's, with zero damping for RPBE and Becke–Johnson damping for HSE06. The free adsorbate is in a box, at Γ, relaxed from a conformer that the learned potential OrbMol chose. The DFT code's cutoffs are the middle of a smooth edge, and its single points have its search for lower electronic states. The slab's runs have no spin, and that with the adsorbate was tested for a magnetic state."}, "known_errors": {"beyond DFT": "This sort of face and adsorbate is unchecked against measurements. Against 13 measured energies of small molecules on bare TiO₂, RPA+rSE erred by 0.23 eV (29%) on average, nearly all by binding too strongly, which missed our marks; RPA erred by 0.06 eV (8%) on average, which met our marks; r²SCAN+rVV10 erred by 0.14 eV (18%) in the same cases. rSE can overshoot in bonds to a metal with an empty d shell. In 76 adsorptions on covalent faces, mostly weak ones (with a median of 0.4 eV), correcting a cluster to CCSD(T) moved RPA+rSE by 0.03 eV (6%) on average, and the RPA alone lay 0.09 eV (17%) from the result. In tests of convergence alone, a finer mesh or a higher response cutoff moved the RPA by 0.01 eV (1%) on average.", "the functionals": "Against 25 measured energies of small molecules on bare MgO, TiO₂ and ZnO, r²SCAN+rVV10 passed our check. It missed them by 0.12 eV on average (20% of their mean), always binding too strongly, and changes between like cases by 0.08 eV (23%). The other methods' errors in the energies were 9% in rev-vdW-DF2, 17% in RPBE-D3, 24% in HSE06-D3 and 19% in ωB97M-V. In 76 adsorptions of molecules on silicon and, less often, its oxide and nitride, mostly weak ones, the mean differences from our values corrected to CCSD(T) were 8% (0.05 eV) for r²SCAN+rVV10, 10% for rev-vdW-DF2, 12% for ωB97M-V, 15% for RPBE-D3 and 17% for HSE06-D3. In 70 random cases, two searches that were at least as thorough as this one differed by over 0.05 eV in five (by up to 1.2 eV, or about 50%), and in a sixth only one of them found a minimum with the molecule whole. So a lower structure is missed in a few per cent or more. In 25 cases, 1.3 to 2 times the area moved the energy by 0.02 eV on average (1%), and 0.19 at most. In 27 cases on nine crystalline faces, a slab half as thick again moved it by 0.01 eV on average (1%) and 0.08 at most, but on rutile TiO₂(110) the thickness moved it by up to 0.3 eV (12%)."}, "adsorption_energy_eV": {"RPA+rSE": -1.55, "RPA": -1.38, "r²SCAN+rVV10": -1.52, "rev-vdW-DF2": -1.34, "RPBE-D3": -1.29, "HSE06-D3": -1.56, "ωB97M-V": -1.55}, "agreement": "All the methods agree on the sign.", "parts_of_RPA+rSE_eV": {"without_correlation": -0.31, "RPA_correlation": -1.07, "single_excitations": -0.17}, "structure": {"about": "In Å, from the slab's nearest atom, with z along the outward normal.", "cell_ang": [[11.87, 0.0, 0.0], [-4.945, 11.033, 0.0], [0.0, 0.0, 30.0]], "adsorbate": ["C 0.58 -4.09 3.79", "C 0.44 -2.90 3.09", "C 0.55 -2.91 1.71", "N 0.81 -4.04 1.02", "C 0.94 -5.19 1.70", "C 0.82 -5.25 3.08", "H 0.49 -4.10 4.87", "H 0.25 -1.96 3.60", "H 0.42 -2.00 1.14", "H 1.09 -6.09 1.12", "H 0.92 -6.21 3.58"], "nearest_atoms_of_the_slab": ["O 0.00 0.00 0.00", "Hf 1.02 -4.23 -1.32", "O -0.65 -7.29 0.01", "O -0.15 -2.44 -1.21", "O 3.00 -4.69 -0.61", "O -0.96 -4.79 -1.10", "O 2.28 -8.23 -0.43", "Hf 1.09 -0.79 -1.46", "O 1.43 -6.23 -1.91", "O 2.94 -0.88 -0.45", "Hf 0.43 -8.14 -1.43", "Hf 3.49 -6.70 -1.17", "Hf -2.14 -3.03 -1.20", "O 2.22 -2.69 -2.11", "O -2.73 -0.96 -0.55", "Hf -2.18 -6.45 -0.92"]}, "run_times": ["the RPA on PBEsol's orbitals, in the DFT code (119 atoms): 81 s on one H200.", "the RPA on PBEsol's orbitals, in the DFT code (108 atoms): 78 s on one H100.", "the RPA on PBEsol's orbitals, for the free adsorbate, in the DFT code (11 atoms): 29 s on one H200."]}